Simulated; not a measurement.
{"formula": "Al17O21N3", "space_group": "P1", "property": "point defect", "of": {"defect": "F on O's site", "site": ["O", "1a", 0.8399, 0.5764, 0.8219]}, "method": {"name": "r²SCAN supercell at one k-point, searched from several starting structures in PBEsol, corrected for its size, and set against HSE06's band edges", "program": "VASP 6.6.1, with our DFT code for the band edges and the permittivity, and pydefect 0.10.1 for the correction"}, "notes": ["Charges from +1 to −1 were calculated, in a supercell of 82 atoms whose images lie 9.6 Å apart. There, at one mean-value k-point, away from Γ, VASP relaxed 13 defect structures with PBEsol, and then, with r²SCAN, the best at each charge that the defect held. A relaxation stops, often at its first step in the second functional, once it is predicted to gain under 4 meV more in the first or 8 meV in the second, and that gain is counted. One that runs out of steps may have up to 50 meV left. The size correction (after Kumagai and Oba) uses a static permittivity of 8.9 to 9.5 by axis. Of three sites it is on the one that is lowest at a charge of +1, by 0.75 and 0.90 eV in PBEsol. Its other charges were started only there, and on another site its levels may differ. Of the 21 sites that O has, only three were calculated.", "The remaining notes are on the crystal's structure and ground state.", "The gap in r²SCAN is typically 20 to 30% too narrow, by our tests."], "caution": "Some of these results are doubtful; see the notes after them.", "values": {"host_band_gap_eV": 5.87, "stable_charges": null, "transition_levels": [{"charges": "+1/0", "above_valence_band_eV": null, "below_conduction_band_eV": null}, {"charges": "0/-1", "above_valence_band_eV": null, "below_conduction_band_eV": null}], "formation_energy_with_fermi_level_at_valence_band_top_eV": {"+1": -3.0, "0": null, "-1": 7.97}, "formation_energy_with_fermi_level_in_mid_gap_eV": -0.07, "growth_for_these_energies": {"favours_the_defect": "most", "chemical_potentials_from_elements_at_0_K_eV": {"F": -5.16, "O": -5.51}, "in_equilibrium_with": ["the phases into which the crystal would decompose, in its place", "elemental Al", "solid Al₂O₃ from the Materials Project", "solid AlF₃ from the Materials Project"]}, "unpaired_electrons": {"+1": 0, "0": 1, "-1": 0}}, "structure": {"cell": {"a": 5.656, "b": 7.923, "c": 9.643, "alpha": 66.24, "beta": 73, "gamma": 89.6}, "sites": [["Al", "1a", 0, 0, 0], ["Al", "1a", 0.0035, 0.9971, 0.5058], ["Al", "1a", 0.0824, 0.7012, 0.8335], ["Al", "1a", 0.1705, 0.1707, 0.6706], ["Al", "1a", 0.1809, 0.6571, 0.1637], ["Al", "1a", 0.2632, 0.6252, 0.5082], ["Al", "1a", 0.3358, 0.3366, 0.8489], ["Al", "1a", 0.3517, 0.3309, 0.3306], ["Al", "1a", 0.419, 0.0327, 0.1677], ["Al", "1a", 0.5026, 0.9963, 0.5072], ["Al", "1a", 0.5951, 0.9652, 0.8413], ["Al", "1a", 0.6521, 0.6619, 0.6833], ["Al", "1a", 0.6692, 0.6589, 0.1627], ["Al", "1a", 0.744, 0.3687, 0.505], ["Al", "1a", 0.8243, 0.3295, 0.8465], ["Al", "1a", 0.8287, 0.8228, 0.3447], ["Al", "1a", 0.9233, 0.294, 0.1779], ["O", "1a", 0.0096, 0.2475, 0.0021], ["O", "1a", 0.0145, 0.2391, 0.5029], ["O", "1a", 0.1456, 0.904, 0.1723], ["O", "1a", 0.1682, 0.4164, 0.1891], ["O", "1a", 0.1678, 0.4046, 0.6833], ["O", "1a", 0.1694, 0.9242, 0.6612], ["O", "1a", 0.3206, 0.089, 0.843], ["O", "1a", 0.3272, 0.0814, 0.3427], ["O", "1a", 0.338, 0.5754, 0.8327], ["O", "1a", 0.3429, 0.5828, 0.3256], ["O", "1a", 0.4944, 0.7577, 0.0202], ["O", "1a", 0.504, 0.2407, 0.9958], ["O", "1a", 0.6619, 0.4175, 0.6837], ["O", "1a", 0.6679, 0.4205, 0.1813], ["O", "1a", 0.6804, 0.9111, 0.6662], ["O", "1a", 0.6897, 0.9046, 0.1726], ["O", "1a", 0.8415, 0.0676, 0.3468], ["O", "1a", 0.8399, 0.5764, 0.8219], ["O", "1a", 0.8477, 0.5951, 0.326], ["O", "1a", 0.9982, 0.7589, 0.5003], ["O", "1a", 1.0001, 0.7455, 0.0138], ["N", "1a", 0.4823, 0.2355, 0.5063], ["N", "1a", 0.5239, 0.7585, 0.506], ["N", "1a", 0.8615, 0.0944, 0.8359]], "relaxed_in": "r²SCAN", "starting_structure": "a calculated one from the Materials Project"}, "ground_state": {"method": "r²SCAN", "program": "our DFT code", "energy_above_hull_meV_per_atom": 52, "magnetic_order": "none"}, "notes_on_the_results": {"notes": ["Aligned by the mean electrostatic potential, HSE06's valence-band top lies 0.80 eV below r²SCAN's, and its conduction-band bottom 0.07 eV above r²SCAN's, whose gap is 4.99 eV with the supercell's settings. Unless it is said below, a deep level stays put while those edges move, so its depth changes by that edge's shift.", "The charges' crossing (+1/−1) lies 5.49 eV above the valence-band top.", "At a charge of +1, it has 3 Al at 1.82 to 2.09 Å, where O had 3 Al at 1.75 to 1.87 Å. At a charge of −1, it has 2 Al at 1.87 to 1.92 Å, where O had 3 Al at 1.75 to 1.87 Å (of which 1 Al is now 2.76 Å away), and one Al atom has moved 0.9 Å away from the defect's site. At a charge of 0 the defect has the localised electron. 40% of its orbital is on one Al, with 13% on one F and 27% in all on three O nearby. The Al's 3 bonds to O, of 1.72 to 1.79 Å, lengthen by 0.07 Å, and its bond to F, of 1.82 Å, lengthens by 0.46 Å.", "These energies put the crystal 52 meV per atom above its competing phases of other formulas, so it is taken as level with them, which narrows the chemical potentials' range or fixes them.", "The following capture's numbers are only for information, and aren't settled, since the energy of one of its two charges isn't. At a charge of 0 the defect can capture a hole from the valence-band top, which frees 5.12 eV. The atoms then move, by 2.5 amu^½ Å in mass-weighted distance, and give 1.99 eV to phonons, so the emission peaks at 3.14 eV. Of that relaxation, 0.43 eV is the correction for the cell's size, mostly for the ions' polarisation beyond it. The motion and its forces are only those within the cell. By the forces that set off that motion, the phonons' mean energy is 66 meV, and so the Huang–Rhys factor is 30. That makes the band 0.85 eV wide at half its height in the cold, and 0.92 eV at 300 K. The two states' parabolas cross 1.2 eV up, which is the classical barrier to capture without light. Any error in HSE06's gap passes into these energies.", "At a charge of 0 the electron is loosely trapped. In our tests such ones came out up to 1.1 eV deeper than in HSE06, so that charge's energy and levels aren't settled.", "These numbers aren't settled, and are only for information. The charges that came out stable are +1, 0 and −1. With the Fermi level at the valence-band top, the formation energy came out at 2.12 eV at a charge of 0. A localised carrier's energy is from an orbital of the distorted cell without it, and moves with its band edge from r²SCAN to HSE06. Counted from the valence-band top, the runs put the level (+1/0) at 5.12 eV and the level (0/−1) at 5.85 eV.", "F₂, N₂ and O₂ are taken as no richer than at 1000 K and 1 bar, and all else is at 0 K. With the Fermi level less than 3.00 eV above the valence-band top its energy is below zero, so it would form until it had pushed the Fermi level back. No growth is in equilibrium with so unstable a crystal. Its own atoms' chemical potentials are on average 0.05 eV higher than those that are used, and one element's may be many times that, which would shift the formation energies, but not the levels.", "Only the nearest neighbours are listed, so longer bonds may be left out. HSE06 often makes so wide a gap too narrow, by a few tenths of an eV or, in the widest, by over 2 eV, so levels may lie further from one edge or both than is given, and one just inside the true gap may be missed. The edges' error also passes into the formation energies of charged states, and of those with a shallow or localised carrier."], "on_the_method": {"known_error": "Twenty donors' levels were 0.15 eV from measured ones on average, but the seven deeper than 0.1 eV were 0.4 off and the worst 1.4; formation energies were 0.5 eV off for Schottky and Frenkel pairs, nearly all in halides, and a like calculation of neutral oxygen vacancies was 0.8 eV off."}}, "run_times": {"this_property": ["Our DFT code, r²SCAN single point (41 atoms, 36 k-points): 31 s on 4 vCPUs (Intel Xeon 6975P-C).", "Our DFT code, HSE06 single point with band energies (41 atoms, 16 k-points, bands at 2 k-points): 3.2 min on 16 vCPUs (AMD EPYC).", "Our DFT code, r²SCAN single point with band energies (41 atoms, 54 k-points, bands at 4 k-points): 38 s on 4 vCPUs (AMD EPYC 9R45).", "Our DFT code, r²SCAN DFPT Γ-point phonons, permittivity and Born charges with their ground state (41 atoms, 36 k-points, further k-points of its own for the field's response): 2.4 min on 16 vCPUs (AMD EPYC).", "pydefect, finite-size charge corrections, 16 runs: 2 to 4 s each on 4 vCPUs, summing to 48 s.", "Its runs, timed or not, include those on the perfect crystal, and any on an element, but not those behind its hull of competing phases."]}}